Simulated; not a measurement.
{"formula": "VWAs4", "space_group": "Cm", "property": "orbital make-up of the electronic states", "method": {"name": "r²SCAN, with Löwdin's projections of the states", "program": "our DFT code", "known_error": "In our tests on 61 crystals, our DFT code and VASP agreed within 0.05 eV on a centre and 1 point on a share nine times in ten, but another choice of orbitals often changes a share by 10 to 60% of itself, and typically moves a centre by 0.1 eV, or by 0.3 for an early metal's d and 0.7 for a metal's p."}, "notes": ["Our DFT code projects the states on free atoms' orbitals, made orthogonal by Löwdin's method, and our own script averages over energy, so counts and shares are approximate.", "A shell's centre is the mean energy of the middle 80% of its filled states, over all its element's atoms, and its marks are the means around their 10% and 90% points. Its count includes its share of the bonds, so a formally empty shell has one too.", "Energies are from the Fermi level, and states are counted down to −17 eV. A shell may have gaps between its marks, so its centre is a mean and needn't be a level. Weight in a distant band can pull a mark far out, and the centre too.", "Densities of states are of both spins, and are converged to about 5%, except beside narrow peaks and in dips. Those at the Fermi level are averaged over about 0.1 eV, so beside a steep edge they take in its tail.", "The rest of the states lies in shells that aren't named, such as most elements' outer s, or in no orbital, as between the atoms. Most metals' empty p shells aren't projected on, so their neighbours' counts and shares take in part of that weight.", "These states are calculated without spin–orbit coupling, which would split W 5d.", "The remaining notes are on the crystal's structure and ground state.", "r²SCAN can give a metal moments that are too large, or that the real one lacks, and can choose the wrong order."], "structure": {"cell": {"a": 9.1, "b": 3.322, "c": 7.589, "beta": 119.79}, "sites": [["V", "2a", 0, 0, 0], ["W", "2a", 0.3124, 0, 0.3978], ["As", "2a", 0.0139, 0, 0.6723], ["As", "2a", 0.3042, 0, 0.7362], ["As", "2a", 0.5589, 0, 0.3007], ["As", "2a", 0.7516, 0, 0.0934]], "relaxed_in": "r²SCAN", "starting_structure": "a calculated one from the Open Quantum Materials Database"}, "values": {"filled_shells": {"V 3d": {"electrons_per_atom": 4.0, "centre_eV": -2.18, "lower_mark_eV": -5.8, "upper_mark_eV": -0.5}, "W 5d": {"electrons_per_atom": 5.1, "centre_eV": -3.41, "lower_mark_eV": -8.3, "upper_mark_eV": -1.1}, "As 4s": {"electrons_per_atom": 1.6, "centre_eV": -11.65, "lower_mark_eV": -14.1, "upper_mark_eV": -6.1}, "As 4p": {"electrons_per_atom": 3.4, "centre_eV": -4.22, "lower_mark_eV": -8.6, "upper_mark_eV": -1.7}}, "states_at_the_fermi_level_per_eV_per_atom": 0.27, "mean_states_per_eV_per_atom_in_ranges_from_the_fermi_level": {"−1.5 to 0 eV": 0.35, "−0.3 to 0 eV": 0.28, "0 to 0.3 eV": 0.34, "0 to 1.5 eV": 0.61}, "shares_at_the_fermi_level_percent": {"V 3d": 47, "W 5d": 25, "As 4p": 22, "As 4s": 4, "the rest": 3}, "states_at_the_fermi_level_per_eV_per_atom_of_its_element": {"V 3d": 0.76, "W 5d": 0.4, "As 4s": 0.014, "As 4p": 0.088}}, "ground_state": {"method": "r²SCAN", "program": "our DFT code", "energy_above_hull_meV_per_atom": 0, "magnetic_order": "ferromagnetic"}, "notes_on_the_results": {"notes": ["Within 1.5 eV of the Fermi level the density of states, per eV and atom and averaged over about 0.1 eV, is highest (0.87) at the upper end of that range. Within 1.5 eV of the Fermi level it is lowest (0.15) at −0.70 eV."]}, "run_times": {"this_property": ["Our DFT code, r²SCAN single point with density of states (6 atoms, 12×12×12 k-mesh, 22×22×22 k-mesh for the density of states, spin-polarised): 5.7 min on 16 vCPUs (AMD EPYC)."]}}